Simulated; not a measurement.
{"formula": "CaIn2S4", "space_group": "Cmcm", "property": "band gap", "method": {"name": "HSE06, without phonons or spin–orbit coupling, but for the values that name the coupling", "program": "dft", "known_error": "In our tests on 150 semiconductors to which it gave 1 to 4 eV, HSE06 missed the measured gap by 0.3 eV on average, and was up to about 1 eV too narrow in ionic ones."}, "notes": ["HSE06's band edges were sought on its k-mesh, at points where the ground state's bands lie at or near their edges, and where its own levels pointed to a narrower gap. So a place that symmetry doesn't fix is usually taken from those bands, and is only rough.", "Coordinates of k are in the reciprocal axes of the conventional cell."], "values": {"band_gap_eV": 1.69, "gap_type": "indirect", "valence_top_at": "near k = (0.2, 0, 0)", "conduction_bottom_at": "zone-boundary point k = (0.5, 0.5, 0)", "least_direct_gap_eV": 1.88, "least_direct_gap_at": "zone-boundary point k = (0.5, 0.5, 0)", "band_gap_with_spin_orbit_eV": 1.69}, "measured": ["Measured on CaIn2S4 (Fd-3m): band gap 1.98 eV.", "Measured on CaIn2S4 (Fd-3m): optical gap 2.03 eV (powder, direct, hydrothermal microspheres, UV-Vis DRS Tauc plot)."], "structure": {"cell": {"a": 3.851, "b": 12.667, "c": 12.472}, "sites": [["Ca", "4c", 0, 0.1068, 0.25], ["In", "8f", 0, 0.3623, 0.069], ["S", "4a", 0, 0, 0], ["S", "4c", 0, 0.4503, 0.25], ["S", "8f", 0, 0.2773, 0.6156]], "relaxed_in": "r²SCAN", "starting_structure": "a calculated one from the Alexandria database"}, "ground_state": {"method": "r²SCAN", "program": "dft", "energy_above_hull_meV_per_atom": 27, "band_gap_eV": 1.25, "magnetic_order": "none"}, "notes_on_the_results": {"notes": ["Spin–orbit coupling doesn't change the gap in r²SCAN on this structure, and so is taken not to change HSE06's."]}, "run_times": {"this_property": ["HSE06 single point with band energies (14 atoms, 96 k-points, bands at 3 k-points): 33 s on 32 vCPUs (Intel Xeon).", "r²SCAN+SOC single point with band energies (14 atoms, 40 k-points, with a search for the band edges over many further k-points): 13 s on 16 vCPUs (AMD EPYC).", "Together these used 21 vCPU-minutes.", "Of these, the runs added for a study of the band edges with spin–orbit coupling (methods run: r²SCAN+SOC) used 3.5 vCPU-minutes.", "A calculation may also rest on runs that weren't added for it."]}}